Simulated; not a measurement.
{"material": "amorphous Ti₃₀Ga₂₉Ge₂₁Si₂₀ oxide", "nominal_atomic_percent": {"Ga": 10.16, "Ge": 7.36, "O": 64.97, "Si": 7.01, "Ti": 10.51}, "how_its_cells_were_made": "The learned potential PET-MAD-S 1.6 cooled 6 melts of about 99 atoms (starting temperature 3400 to 3700 K) at 75 to 82 K/ps, with its pressure corrected to DFT's, to 45% of their starting temperature, and then to 300 K in a few ps. VASP, in r²SCAN+rVV10 without spin, then relaxed each glass's atoms and volume at 0 K. Springs kept the hot anions from pairing. So fast a quench leaves more disorder than a real glass has, and the composition may really crystallise or unmix.", "cell": "Number 5 of 6. One cell's values scatter about the glass's.", "atoms_in_the_cell": {"Ga": 10, "Ge": 7, "O": 63, "Si": 7, "Ti": 10}, "structure": {"method": "A learned potential's quench, last relaxed in r²SCAN+rVV10 by our DFT code.", "cubic_cell_side_angstrom": 11.02, "positions_angstrom": {"Ga": [[5.94, 3.16, 2.42], [9.26, 7.06, 7.97], [4.34, 4.9, 4.09], [6.81, 3.06, 10.92], [5.6, 10.27, 6.9], [10.33, 1.5, 8.1], [6.17, 5.7, 6.82], [2.84, 9.37, 8.64], [2.24, 2.92, 5.41], [7.46, 3.14, 8.22]], "Ge": [[10.35, 4.41, 8.87], [8.34, 8.26, 10.57], [5.77, 2.85, 5.27], [1.76, 8.44, 0.81], [7.52, 7.19, 2.75], [0.72, 10.95, 5.75], [1.43, 5.36, 4.45]], "O": [[7.16, 3.99, 1.36], [5.31, 1.75, 3.61], [0.95, 9.77, 1.62], [8.88, 1.33, 1.37], [8.03, 7.63, 1.14], [9.54, 8.36, 6.68], [5.9, 8.49, 6.02], [7.97, 8.29, 4.07], [2.51, 7.73, 7.61], [0.39, 1.17, 2.54], [1.34, 9.58, 6.62], [5.27, 9.44, 3.46], [5.15, 6.15, 5.34], [3.65, 2.65, 8.35], [2.67, 0.1, 3.34], [0.43, 10.19, 4.21], [10.82, 5.76, 3.93], [9.06, 0.74, 4.27], [10.18, 5.07, 1.5], [1.69, 1.33, 5.94], [8.29, 5.74, 3.27], [1.21, 6.95, 5.69], [1.62, 3.66, 3.89], [7.84, 1.94, 9.87], [9.66, 7.53, 9.71], [1.72, 4.62, 6.17], [5.46, 0.77, 7.93], [2.25, 8.82, 10.24], [4.49, 10.67, 1.46], [2.81, 0.08, 8.15], [4.74, 9.1, 8.34], [5.74, 7.19, 2.77], [5.16, 8.04, 0.02], [6.42, 3.86, 6.74], [7.17, 7.92, 9.26], [8.65, 2.01, 7.36], [8.22, 9.98, 10.76], [5.19, 6.01, 8.41], [3.09, 2.06, 1.18], [2.94, 6.05, 3.88], [7.54, 10.2, 6.54], [4.06, 3.4, 5.41], [1.76, 4.51, 1.31], [0.84, 6.97, 0.84], [5.68, 1.92, 0.91], [0.16, 3.08, 8.16], [2.65, 5.21, 8.62], [4.14, 0.75, 10.17], [6.16, 4.1, 4.06], [6.03, 3.64, 9.36], [8.63, 4.51, 8.83], [6.82, 1.55, 5.62], [9.53, 3.44, 3.47], [0.27, 4.86, 10.25], [10.33, 0.68, 9.71], [3.28, 8.53, 5.1], [4.54, 10.93, 5.53], [10.29, 0.32, 6.66], [7.74, 6.67, 6.84], [3.16, 8.19, 1.87], [3.85, 4.17, 10.83], [10.75, 5.86, 7.85], [4.24, 4.1, 2.35]], "Si": [[4.01, 1.07, 8.59], [3.14, 3.7, 1.21], [2.06, 8.24, 6.09], [1.16, 10.8, 2.87], [9.7, 4.99, 3.04], [0.53, 5.39, 0.71], [4.31, 1.07, 0.68]], "Ti": [[4.92, 7.91, 4.64], [5.42, 7.68, 9.29], [4.44, 0.1, 3.8], [9.73, 1.73, 2.91], [8.86, 0.66, 10.7], [7.96, 8.4, 5.88], [4.2, 4.23, 9.09], [4.8, 8.78, 1.67], [1.59, 5.95, 7.45], [8.37, 0.75, 5.96]]}}, "density": {"method": "The volume that VASP's r²SCAN+rVV10 gave after the learned potential's quench.", "known_error": "It was 4% from the measured density (root mean square) in 45 oxide glasses and dense films.", "g_per_cm3": 3.58}, "thermal_conductivity": {"method": "Calculated by the harmonic theory of Allen and Feldman, in r²SCAN+rVV10 without spin, by our plane-wave PAW DFT code. That relaxed the cell's atoms again at its volume, to 0.003 eV/Å, and found its force constants by perturbation theory, at 500 eV and Γ. They were interpolated to 4×4×4 wavevectors, with the long-ranged forces of the Born charges. A mode's diffusivity sums its couplings to the others by the heat flux, and we gave that sum's delta function a Gaussian's standard deviation of 1.2 meV, which is four spacings of the lower half of the modes. The modes have Bose–Einstein statistics, and the structure is frozen at every temperature. Anharmonicity, the long free paths of sound waves, any electrons' heat and a film's interfaces are left out.", "known_error": "It usually reads low, and it failed its check on films. For about 55 bulk oxide glasses at room temperature, it gave a median 0.8 of the measured value, and 0.65 to 1.1 for eight in ten. About a quarter of those were measured as diffusivities, which we multiplied by our own heat capacities. For 19 oxide and nitride films the median was 0.8 too, but that range was 0.5 to 1.6, and it predicted the changes between one laboratory's films no better than assuming none. In–Zn and In–Ga–Zn oxides read 0.45 to 0.75, and no oxide of Hf or Zr could be checked. Other temperatures are nearly unchecked, and the cold values can be much lower still, as Si₃N₄'s was at 100 K.", "at_300_k_w_per_m_k": 0.809, "along_x_y_and_z_at_300_k_w_per_m_k": [0.633, 0.841, 0.952], "by_temperature_w_per_m_k": {"100 K": 0.457, "150 K": 0.599, "200 K": 0.693, "250 K": 0.759, "300 K": 0.809, "400 K": 0.875, "500 K": 0.914, "600 K": 0.939}}, "dielectric_response": {"method": "Perturbation theory in r²SCAN+rVV10 by our DFT code, on a shifted 2×2×2 mesh, with the ions' part from the harmonic modes at Γ. One soft mode can dominate that part in a cell.", "known_error": "These weren't themselves checked against measurements. In 356 oxide cells both constants were a median 2% above those of a method in VASP, whose static constant erred by about 25% against measured oxides. That one was 1.6 to 1.8 times too high for five of nine films with much La or Zr, and only 0.4 to 0.6 of the four highest measured constants, those of Nb₂O₅, SrTa₂O₆, LaLuO₃ and a bismuth borate.", "electronic_dielectric_constant": 3.25, "static_dielectric_constant": 9.39, "mean_born_charges_e": {"Ga": 2.99, "Ge": 3.59, "O": -1.96, "Si": 3.62, "Ti": 4.27}}, "run_times": ["r²SCAN+rVV10 relaxation, perturbation theory with a field and Allen–Feldman sums in our DFT code (97 atoms): 561 s on 16 vCPUs (AMD EPYC)."]}